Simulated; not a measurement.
{"formula": "K2NaCuF6", "space_group": "Fm-3m", "property": "orbital make-up of the electronic states", "method": {"name": "r²SCAN, with Löwdin's projections of the states", "program": "our DFT code", "known_error": "In our tests on 61 crystals, our DFT code and VASP agreed within 0.05 eV on a centre and 1 point on a share nine times in ten, but another choice of orbitals often changes a share by 10 to 60% of itself, and typically moves a centre by 0.1 eV, or by 0.3 for an early metal's d and 0.7 for a metal's p."}, "notes": ["Our DFT code projects the states on free atoms' orbitals, made orthogonal by Löwdin's method, and our own script averages over energy, so counts and shares are approximate.", "A shell's centre is the mean energy of the middle 80% of its filled states, over all its element's atoms, and its marks are the means around their 10% and 90% points. Its count includes its share of the bonds, so a formally empty shell has one too.", "What a shell has below the lowest energy that is counted, as in the 2s bands of N, O and F, is left out, so its count can be short.", "Energies are from the valence-band top, and states are counted down to −12 eV, or −17 for K 3p. A shell may have gaps between its marks, so its centre is a mean and needn't be a level. Weight in a distant band can pull a mark far out, and the centre too.", "The shares of the highest filled and the lowest empty state are means over any states that are degenerate with them. Those within 0.3 eV can differ, since a flatter band nearby can outweigh that state.", "The rest of the states lies in shells that aren't named, such as most elements' outer s, or in no orbital, as between the atoms. Most metals' empty p shells aren't projected on, so their neighbours' counts and shares take in part of that weight.", "The remaining notes are on the crystal's structure and ground state.", "r²SCAN can choose the wrong magnetic order, or give one to a crystal that really has none."], "caution": "The crystal's structure or ground state is in some doubt; see the notes after the results.", "structure": {"cell": {"a": 8.187}, "sites": [["K", "8c", 0.25, 0.25, 0.25], ["Na", "4a", 0, 0, 0], ["Cu", "4b", 0.5, 0.5, 0.5], ["F", "24e", 0.2695, 0, 0]], "relaxed_in": "r²SCAN", "starting_structure": "a calculated one from the Materials Project"}, "values": {"filled_shells": {"K 3p": {"electrons_per_atom": 6.0, "centre_eV": -9.92, "lower_mark_eV": -10.0, "upper_mark_eV": -9.9}, "Cu 3d": {"electrons_per_atom": 8.7, "centre_eV": -3.1, "lower_mark_eV": -5.2, "upper_mark_eV": -0.6}, "F 2p": {"electrons_per_atom": 5.7, "centre_eV": -1.71, "lower_mark_eV": -3.7, "upper_mark_eV": -0.7}}, "shares_within_0.3_eV_of_the_valence_band_top_percent": {"F 2p": 70, "Cu 3d": 28, "the rest": 2}, "shares_within_0.3_eV_of_the_conduction_band_bottom_percent": {"Cu 3d": 57, "F 2p": 40, "the rest": 3}, "shares_of_the_highest_filled_state_percent": {"F 2p": 71, "Cu 3d": 28, "the rest": 2}, "shares_of_the_lowest_empty_state_percent": {"Cu 3d": 60, "F 2p": 36, "the rest": 5}}, "ground_state": {"method": "r²SCAN", "program": "our DFT code", "energy_above_hull_meV_per_atom": 0, "magnetic_order": "antiferromagnetic"}, "notes_on_the_results": {"notes": ["The highest energy at which K 3p holds most of the states is −9.81 eV, and the next band begins 4.35 eV above that.", "The remaining notes are on the crystal's structure and ground state.", "Without a U, the gap in r²SCAN of a compound with moments on an open d shell can be several times too narrow."]}, "run_times": {"this_property": ["Our DFT code, r²SCAN single point with density of states (20 atoms, 75 k-points, 700-point k-mesh for the density of states, spin-polarised): 29 s on 16 vCPUs (AMD EPYC)."]}}